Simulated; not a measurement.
{"formula": "SnO2", "space_group": "P4_2/mnm", "property": "point defect", "of": {"defect": "Ce on Sn's site"}, "method": {"name": "r²SCAN supercell at one k-point, searched from several starting structures in PBEsol, corrected for its size, and set against HSE06's band edges, with the energies of the states that are stable or nearly so from a larger supercell of 144 atoms", "program": "VASP 6.6.1, with our DFT code for the band edges and the permittivity, and pydefect 0.10.1 for the correction", "known_error": "Levels of a 4f shell weren't checked against measurement, but in r²SCAN Eu's lay 1.1 and 2.9 eV nearer the valence band, in two crystals, than an empirical model of spectra puts them; formation energies were 0.5 eV off for Schottky and Frenkel pairs, nearly all in halides, and a like calculation of neutral oxygen vacancies was 0.8 eV off; those tests had no larger supercell."}, "notes": ["Charges from +2 to −2 were calculated, in a supercell of 72 atoms whose images lie 9.5 Å apart. There, at one mean-value k-point, away from Γ, VASP relaxed 19 defect structures with PBEsol, and then, with r²SCAN, the best at each charge that the defect held. A relaxation stops, often at its first step in the second functional, once it is predicted to gain under 4 meV more in the first or 8 meV in the second, and that gain is counted. One that runs out of steps may have up to 50 meV left. The size correction (after Kumagai and Oba) uses a static permittivity of 9.6 to 11.9 by axis.", "Where Ce has a partly filled d or f shell, its levels are less sure, since r²SCAN misplaces such a shell. Spin–orbit coupling is left out, though it is strong in the f shell of Ce.", "O₂ is taken as no richer than at 1000 K and 1 bar, and all else is at 0 K.", "An electron that might trap itself beside it wasn't sought. Only the nearest neighbours are listed, so longer bonds may be left out. HSE06 often makes so wide a gap too narrow, by a few tenths of an eV or, in the widest, by over 2 eV, so levels may lie further from one edge or both than is given, and one just inside the true gap may be missed. The edges' error also passes into the formation energies of charged states, and of those with a shallow or localised carrier.", "The remaining notes are on the crystal's structure and ground state.", "The gap of an oxide of Zn, Cd, In or tetravalent Sn in r²SCAN is often half the real one."], "caution": "Some of these results are doubtful; see the notes after them.", "values": {"host_band_gap_eV": 2.84, "stable_charges": [0], "transition_levels": [], "formation_energy_with_fermi_level_at_valence_band_top_eV": {"0": 1.42}, "formation_energy_with_fermi_level_in_mid_gap_eV": 1.42, "growth_for_these_energies": {"favours_the_defect": "most", "chemical_potentials_from_elements_at_0_K_eV": {"Ce": -5.54, "Sn": 0.0}, "in_equilibrium_with": ["solid CeO₂ from the Materials Project"]}}, "structure": {"cell": {"a": 4.76, "c": 3.201}, "sites": [["Sn", "2a", 0, 0, 0], ["O", "4f", 0.3059, 0.3059, 0]], "relaxed_in": "r²SCAN", "starting_structure": "a measured one from the Crystallography Open Database"}, "ground_state": {"method": "r²SCAN", "program": "our DFT code", "energy_above_hull_meV_per_atom": 0, "magnetic_order": "none"}, "notes_on_the_results": {"notes": ["Aligned by the mean electrostatic potential, HSE06's valence-band top lies 0.90 eV below r²SCAN's, and its conduction-band bottom 0.15 eV above r²SCAN's, whose gap is 1.80 eV with the supercell's settings. These values leave out spin–orbit coupling, which hardly changes the ground state's gap. Unless it is said below, a deep level stays put while those edges move, so its depth changes by that edge's shift.", "With r²SCAN, VASP also relaxed the states that are stable or nearly so in a larger supercell, of 144 atoms whose images lie 13.5 Å apart, and corrected them likewise. That changed their energies by −0.09 eV at +1 with the hole trapped and −0.05 eV at 0. The results include those changes, while the structures, the relaxation that follows a capture and any other state's energy are the first cell's. Counting from the valence-band top, the first cell alone gave (+1/0) at 0.16 eV. Not all of that is settled.", "At a charge of 0, it has 6 O at 2.19 to 2.22 Å, where Sn had 6 O at 2.06 Å. At a charge of +1 the defect has the localised hole. 66% of its orbital is on one O. The O's 2 bonds to Sn, of 2.03 Å, lengthen by 0.05 Å, and its bond to Ce, of 2.22 Å, lengthens by 0.19 Å.", "At a charge of +2 it or the atoms near it can rearrange, but the best such structure that was found misses being stable by 0.62 eV where it comes nearest: it has 6 O at 2.09 to 2.44 Å, where Sn had 6 O at 2.06 Å, and lies 0.5 Å off the site, and one O atom has moved 1.1 Å off its site, and two O have formed a bond of 1.49 Å.", "The following capture's numbers are only for information, and aren't settled, since the energy of one of its two charges isn't. At a charge of +1 the defect can capture an electron from the conduction-band bottom, which frees 2.64 eV. The atoms then move, by 2.5 amu^½ Å in mass-weighted distance, and give 0.82 eV to phonons, so the emission peaks at 1.82 eV. Of that relaxation, 0.28 eV is the correction for the cell's size, mostly for the ions' polarisation beyond it. The motion and its forces are only those within the cell. By the forces that set off that motion, the phonons' mean energy is 53 meV, and so the Huang–Rhys factor is 16. That makes the band 0.49 eV wide at half its height in the cold, and 0.56 eV at 300 K. The two states' parabolas cross 1.0 eV up, which is the classical barrier to capture without light. Any error in HSE06's gap passes into these energies.", "A hole traps itself beside it by 0.20 eV, and in the perfect crystal by 0.19 eV, so the defect hardly binds it, and the energy and levels at a charge of +1 aren't counted.", "These numbers aren't settled, and are only for information. With the Fermi level at the valence-band top, the formation energy came out at 1.85 eV at a charge of +2 and 1.23 eV at +1. A localised carrier's energy is from an orbital of the distorted cell without it, and moves with its band edge from r²SCAN to HSE06. Counted from the valence-band top, the runs put the level (+1/0) at 0.20 eV.", "This defect has settled charges or levels only in r²SCAN, so no other functional confirms them. The defect wasn't calculated in DD-RSH-CAM.", "Across a series of dopants on Sn's site in this crystal, r²SCAN, HSE06 and DD-RSH-CAM only partly agree on the trend of the levels that all three give as values. Among 12 dopants, 15 pairs of those levels have the same charges and lie at least 5% of the gap apart in some functional, and all three put 10 of these pairs in the same order. That leaves out any level that one of them doesn't settle, on which they may agree less. On whether a dopant can turn positive, negative, both or neither anywhere in the gap, they agree for 8 of the 12 whose stable charges all three give."]}, "run_times": {"this_property": ["Our DFT code, r²SCAN single point (6 atoms, 175 k-points): 2 s on 4 vCPUs (AMD EPYC).", "Our DFT code, HSE06 single point (6 atoms, 175 k-points): 9 s on 16 vCPUs (AMD EPYC).", "Our DFT code, r²SCAN single point with band energies (6 atoms, 250 k-points, bands at 4 k-points): 5 s on 4 vCPUs (AMD EPYC).", "Our DFT code, r²SCAN DFPT Γ-point phonons, permittivity and Born charges with their ground state (6 atoms, 192 k-points, further k-points of its own for the field's response): 4 s on one H100 GPU.", "pydefect, finite-size charge corrections, 22 runs: 2 to 6 s each on 4 vCPUs, summing to 68 s.", "Its runs, timed or not, include those on the perfect crystal, and any on an element, but not those behind its hull of competing phases."]}}